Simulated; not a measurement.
{"formula": "Ba2Au12Ga7", "space_group": "P-3", "property": "electric field gradients and quadrupole couplings", "method": {"name": "r²SCAN", "program": "dft", "known_error": "These runs use's own PAW data, which differ from the ground state's."}, "notes": ["The gradients are for atoms at rest. Vzz is the tensor's principal value of largest size. A coupling is the size of eQVzz/h, for the isotope's tabulated quadrupole moment Q (Stone, IAEA, INDC(NDS)-0833, 2021). A site's number counts its element's sites in the structure's order.", "Spin–orbit coupling is left out, which can move the gradients at and beside Au. In our tests it moved some heavy elements' by next to nothing, and Bi's in Bi₂Se₃ by over half."], "caution": "Some of these results are doubtful; see the notes after them.", "values": {"sites": {"Ba": {"Vzz_1e21_V_per_m2": -2.71, "asymmetry": 0.0, "isotope": "137Ba", "quadrupole_coupling_size_MHz": 15.5, "highest_NQR_line_MHz": 7.74}, "Au1": {"Vzz_1e21_V_per_m2": -11.2, "asymmetry": 0.71, "Vzz_axis": "towards a neighbouring Ga", "isotope": "197Au", "quadrupole_coupling_size_MHz": 148, "highest_NQR_line_MHz": 80.1}, "Au2": {"Vzz_1e21_V_per_m2": -9.78, "asymmetry": 0.95, "Vzz_axis": "at right angles to c (towards a neighbouring Au)", "isotope": "197Au", "quadrupole_coupling_size_MHz": 129, "highest_NQR_line_MHz": 73.7}, "Ga1": {"Vzz_1e21_V_per_m2": 5.16, "asymmetry": 0.0, "isotope": "69Ga", "quadrupole_coupling_size_MHz": 21.3, "highest_NQR_line_MHz": 10.7}, "Ga2": {"Vzz_1e21_V_per_m2": -3.24, "asymmetry": 0.86, "isotope": "69Ga", "quadrupole_coupling_size_MHz": 13.4, "highest_NQR_line_MHz": 7.47}}}, "structure": {"cell": {"a": 10.351, "c": 4.562}, "sites": [["Ba", "2d", "1/3", "2/3", 0.2623], ["Au", "6g", 0.0659, 0.4488, 0.742], ["Au", "6g", 0.1257, 0.8705, 0.2989], ["Ga", "1a", 0, 0, 0], ["Ga", "6g", 0.1019, 0.7163, 0.7893]], "relaxed_in": "r²SCAN", "starting_structure": "a calculated one from the Alexandria database"}, "ground_state": {"method": "r²SCAN", "program": "dft", "energy_above_hull_meV_per_atom": 55, "magnetic_order": "none"}, "notes_on_the_results": {"notes": ["By Löwdin's projections in the DFT code, Au1's d orbitals hold 9.65 electrons, and dxy + dx²−y² − (dxz + dyz)/2 − dz² is +0.03, with z along the axis of Vzz; Au2's d orbitals hold 9.64 electrons, and dxy + dx²−y² − (dxz + dyz)/2 − dz² is +0.02, with z along the axis of Vzz. These counts move charge from anions to cations, so they compare only between sites with like neighbours, and to about 0.03 electron. A positive imbalance makes Vzz more positive, but uneven p orbitals, which aren't counted, often outweigh it.", "The gradient at Au1 and Au2 is less sure than the known error says. Those of linear gold(I) were 11 to 38% too small, and those of square-planar gold(III) up to 1.9 mm/s off, most of all where the measured one is near zero.", "At Ba, Ga1 and Ga2, a coarser mesh of k-points may change the gradient by up to a quarter, or by 0.04 × 10²¹ V/m² where it is small.", "Where the asymmetry is near 1, Vzz's sign and axis say little."]}, "run_times": {"this_property": ["r²SCAN single point with electric field gradients (21 atoms, 468 k-points): 30 s on 16 vCPUs (Intel Xeon).", "r²SCAN single point with electric field gradients on a coarser k-mesh as a check (21 atoms, 275 k-points): 98 s on 4 vCPUs (Intel Xeon).", "r²SCAN single point (21 atoms, 275 k-points): 68 s on 16 vCPUs (Intel Xeon).", "Together these used 33 vCPU-minutes."]}}